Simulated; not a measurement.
{"formula": "ScHfPd2", "space_group": "Fm-3m", "property": "optical response and colour of a metal", "method": {"name": "r²SCAN", "program": "dft", "known_error": "In our tests on 21 metals, its reflectance near 633 nm missed the measured one by 4 percentage points in the median, but by 19 to 28 in copper, TiN and AuAl₂, and in an earlier test by 38 in VN."}, "notes": ["The spectrum is that of independent particles, without local fields or spin–orbit coupling. The free electrons' damping isn't calculated, but taken as 0.1 eV. The transitions between bands are smeared by 0.1 eV, and their lifetimes, which would smooth peaks and dips, are left out.", "A reflectance is a flat surface's at normal incidence, and the colour is that of its mirror reflection in daylight. They and ε are means over polarisations. The film is free-standing and has that mean ε, and the sunlight is AM1.5G. The sphere is far smaller than the wavelength, and a value for a range is a mean over photon energy. The dip is the lowest clear local minimum from 390 to 750 nm, and its place is only rough.", "The lowest plasmon is taken as the first energy at which ε₁ rises through zero with an ε₂ under 2, or under 5 if that zero is sharp. The strongest peak of energy loss can lie far higher. Over 8 eV ε₁ often grazes zero, so the plasmon can be many eV wide, and another zero could have counted. Its energy hasn't been tested against measurement."], "structure": {"cell": {"a": 6.606}, "sites": [["Sc", "4a", 0, 0, 0], ["Hf", "4b", 0.5, 0.5, 0.5], ["Pd", "8c", 0.25, 0.25, 0.25]], "relaxed_in": "r²SCAN", "starting_structure": "a calculated one from the Alexandria database"}, "values": {"unscreened_plasma_energy_of_free_electrons_eV": 6.2, "lowest_plasmon_eV": 11.54, "interband_onset_eV": null, "reflectance_percent": {"450 nm": 19, "550 nm": 47, "633 nm": 60, "650 nm": 62}, "permittivity_at_633_nm": {"ε1": -5.9, "ε2": 6.8}, "dip_in_reflectance": {"wavelength_nm": 440, "reflectance_percent": 17}, "interband_ε2": {"0.5 eV": 22, "0.75 eV": 14, "1 eV": 11, "1.25 eV": 12, "1.5 eV": 8.7, "2 eV": 6.0, "3 eV": 3.5, "5 eV": 14}, "plasmonic_quality_−ε1/ε2_at_633_nm": 0.87, "colour_CIELAB": {"L*": 74, "a*": 1, "b*": 35, "C*": 35}, "sunlight_absorbed_by_an_opaque_piece_percent": 37, "daylight_through_a_10_nm_film_percent": 56, "absorption_of_a_small_sphere_in_water_um2_per_um3": {"400 to 700 nm": 31, "700 to 1350 nm": 6.3}, "mean_interband_ε2_from_800_to_2500_nm": 13}, "ground_state": {"method": "r²SCAN", "program": "dft", "energy_above_hull_meV_per_atom": 51, "magnetic_order": "none"}, "notes_on_the_results": {"notes": ["The mean ε₁ first rises through zero at 2.57 eV, but with an ε₂ of 4.2 that is too damped to count as a plasmon. With such a loss a zero counts only if its width is under a fifth of its energy, and this one's width is 1.05 eV. The lowest zero that is sharp, or has little loss, is the plasmon at 11.54 eV.", "Up to 8 eV, the mean ε₂ of the transitions between bands has a local peak of 15 at 4.6 eV. It is already over 1 at 0.3 eV, the lowest energy that is looked at, so no onset is given. A clear window, in which it stays under 1 just above the plasmon, is looked for only where the plasmon lies under 5 eV.", "Between 0.5 and 5 eV, a small sphere of it in water absorbs with its most prominent peak at 2.40 eV, where its cross-section for each volume is 48 μm² per μm³ and ε is −1.8 + 4.7i. The sphere's plasmon needs ε₁ near −3.5 and a small ε₂."]}, "run_times": {"this_property": ["r²SCAN single point with independent-particle optics (4 atoms, 9×9×9 k-mesh, 80 bands, k·p interpolation between the k-points): 43 s on 4 vCPUs (Intel Xeon)."]}}